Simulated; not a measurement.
{"formula": "K2Na2Nd4Nb2O13", "space_group": "C2/c", "property": "electric field gradients and quadrupole couplings", "method": {"name": "r²SCAN", "program": "our DFT code", "known_error": "In our tests on 74 crystals, 83 quadrupole couplings of various elements lay typically 10% from the measured ones, and within 25% four times in five, though small ones can be far off."}, "notes": ["The gradients are for atoms at rest. Vzz is the tensor's principal value of largest size. A coupling is the size of eQVzz/h, for the isotope's tabulated quadrupole moment Q (Stone, IAEA, INDC(NDS)-0833, 2021). A site's number counts its element's sites in the structure's order.", "Any hyperfine field from the 4f moments of Nd is left out.", "The remaining notes are on the crystal's structure and ground state.", "Nd is calculated as trivalent, with its 4f electrons held in the core, so their moment and levels are left out. Its PAW file is pslibrary's, regenerated with an added f projector that was set by agreement with VASP.", "The gap in r²SCAN is usually too narrow, but the 4f levels that are left out, above all Pr's and Tb's, can really lie inside a wide gap, and make the real one narrower still."], "caution": "Some of these results are doubtful; see the notes after them.", "values": {"sites": {"K": {"Vzz_1e21_V_per_m2": 1.11, "asymmetry": 0.75, "isotope": "39K", "quadrupole_coupling_size_MHz": 1.62, "highest_NQR_line_MHz": 0.882}, "Na": {"Vzz_1e21_V_per_m2": 0.64, "asymmetry": 0.09, "Vzz_axis": "at 21° to its shortest bond (to O)", "isotope": "23Na", "quadrupole_coupling_size_MHz": 1.61, "highest_NQR_line_MHz": 0.806}, "Nd1": {"Vzz_1e21_V_per_m2": null}, "Nd2": {"Vzz_1e21_V_per_m2": null}, "Nb": {"Vzz_1e21_V_per_m2": 9.07, "asymmetry": 0.77, "isotope": "93Nb", "quadrupole_coupling_size_MHz": 70.2, "highest_NQR_line_MHz": 11.1}, "O1": {"Vzz_1e21_V_per_m2": 2.07, "asymmetry": 0.52, "isotope": "17O", "quadrupole_coupling_size_MHz": 1.28, "highest_NQR_line_MHz": 0.368}, "O2": {"Vzz_1e21_V_per_m2": 1.56, "asymmetry": 0.47, "isotope": "17O", "quadrupole_coupling_size_MHz": 0.963, "highest_NQR_line_MHz": 0.278}, "O3": {"Vzz_1e21_V_per_m2": -1.81, "asymmetry": 0.4, "isotope": "17O", "quadrupole_coupling_size_MHz": 1.12, "highest_NQR_line_MHz": 0.327}, "O4": {"Vzz_1e21_V_per_m2": -2.64, "asymmetry": 0.86, "isotope": "17O", "quadrupole_coupling_size_MHz": 1.64, "highest_NQR_line_MHz": 0.443}, "O5": {"Vzz_1e21_V_per_m2": 1.31, "asymmetry": 0.99, "isotope": "17O", "quadrupole_coupling_size_MHz": 0.814, "highest_NQR_line_MHz": 0.216}, "O6": {"Vzz_1e21_V_per_m2": 1.46, "asymmetry": 0.86, "isotope": "17O", "quadrupole_coupling_size_MHz": 0.904, "highest_NQR_line_MHz": 0.245}, "O7": {"Vzz_1e21_V_per_m2": 0.51, "asymmetry": 0.32, "isotope": "17O", "quadrupole_coupling_size_MHz": 0.318, "highest_NQR_line_MHz": 0.094}}}, "structure": {"cell": {"a": 24.373, "b": 5.736, "c": 11.352, "beta": 116.68}, "sites": [["K", "8f", 0.2492, 0.0502, 0.1327], ["Na", "8f", 0.1595, 0.465, 0.5245], ["Nd", "8f", 0.0641, 0.0451, 0.951], ["Nd", "8f", 0.0642, 0.4631, 0.6744], ["Nb", "8f", 0.1531, 0.0322, 0.2847], ["O", "4e", 0, 0.7417, 0.25], ["O", "8f", 0.0012, 0.2516, 0.4756], ["O", "8f", 0.105, 0.2291, 0.3435], ["O", "8f", 0.1327, 0.1922, 0.6419], ["O", "8f", 0.1341, 0.2682, 0.1427], ["O", "8f", 0.1368, 0.2243, 0.8779], ["O", "8f", 0.2366, 0.0619, 0.3772]], "relaxed_in": "r²SCAN", "starting_structure": "a measured one from the Crystallography Open Database"}, "ground_state": {"method": "r²SCAN", "program": "our DFT code", "energy_above_hull_meV_per_atom": 0, "magnetic_order_without_4f_moments": "none"}, "notes_on_the_results": {"notes": ["In 10²¹ V/m², Vzz comes out as +9.38 (asymmetry 0.76) at Nd1 and +8.56 (asymmetry 0.78) at Nd2. That isn't given as a value, since the 4f electrons are frozen as a round shell, which leaves out their own gradient.", "Among the atoms of Na, Vzz lies along 2 different directions.", "Where the asymmetry is near 1, Vzz's sign and axis say little."]}, "run_times": {"this_property": ["Our DFT code, r²SCAN single point with electric field gradients (46 atoms, 60 k-points): 26 s on 16 vCPUs (AMD EPYC)."]}}